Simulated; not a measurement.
{"formula": "Cs4Mn2PdF12", "space_group": "I4_1/amd", "property": "magnetic ground state among collinear orders", "method": {"name": "r²SCAN+U (U = 1.7 eV on Mn)", "program": "dft", "known_error": "On oxides and halides with a U in our tests, it told rightly whether a magnet has a net moment or is an antiferromagnet in 158 of 184, missed measured ordered moments by 0.3 μB on average, and gave an order to 10 of 11 that really have none. Its competing phases and elements may have used any of our builds. Put on one zero, their energies agreed within 0.13 meV per atom in nine of ten, but about one magnetic run in fifty ended in another state."}, "notes": ["The moments are spins alone, and a site's is that within a sphere whose radius is about 0.4 of its atom's shortest bond.", "In our tests on five chlorides and bromides, the gap in r²SCAN with a U was up to 1.5 eV too narrow. We have tested no fluoride, whose gap may be several eV too narrow."], "caution": "Some of these results are doubtful; see the notes after them.", "structure": {"origin_choice": 2, "cell": {"a": 8.566, "c": 19.198}, "sites": [["Cs", "16f", 0.2581, 0, 0], ["Mn", "8e", 0, 0.25, 0.1231], ["Pd", "4a", 0, 0.75, 0.125], ["F", "8e", 0, 0.25, 0.0269], ["F", "8e", 0, 0.25, 0.2193], ["F", "16h", 0, 0.016, 0.8756], ["F", "16h", 0, 0.0368, 0.6269]], "relaxed_in": "r²SCAN+U (U = 1.7 eV on Mn)", "starting_structure": "a measured one from the Crystallography Open Database"}, "values": {"magnetic_order": "antiferromagnetic", "kind_of_order_is_decided_in_this_method": true, "net_moment_μB_per_formula_unit": 0.0, "site_moments_μB": {"Mn": [3.23, -3.23]}, "list_of_orders": [{"order": "the ground state's order (spins opposed in all of the Mn–Mn pairs at 6.06 Å and all at 6.38 Å)", "energy_meV_per_magnetic_atom": -3.5}, {"order": "spins opposed in half of the Mn–Mn pairs at 6.06 Å and half at 6.38 Å", "energy_meV_per_magnetic_atom": -3.4}, {"order": "spins opposed in all of the Mn–Mn pairs at 6.06 Å and none at 6.38 Å", "energy_meV_per_magnetic_atom": -3.3}, {"order": "spins opposed in half of the Mn–Mn pairs at 6.06 Å and none at 6.38 Å", "energy_meV_per_magnetic_atom": -1.7}, {"order": "parallel spins", "energy_meV_per_magnetic_atom": 0}]}, "ground_state": {"method": "r²SCAN+U", "program": "dft", "energy_above_hull_meV_per_atom": 25}, "notes_on_the_results": {"notes": ["By their coarse meshes of k-points, the list's energies can be several meV off.", "Spins are opposed in all of the Mn–Mn pairs at 6.06 Å and in all at 6.38 Å. The spins form (101) layers 2.0 Å apart, two up and two down. With its spins parallel, the net moment is 8.00 μB per formula unit, which counts the spin outside the spheres too.", "This is the lowest state found from seven collinear starts. The list's distances and energies, per Mn, are from rougher runs with fewer k-points, on the structure relaxed from parallel spins. With the full k-points, and relaxed only where that promised a gain, this state lies 3.5 meV per Mn below parallel spins. Relaxing this order promised next to no gain, so its structure is the one to which the parallel start relaxed. The list leaves out further states, from −1.7 up.", "The electrons with a U may settle in several states, and this is the lowest that a search found in this cell."]}}